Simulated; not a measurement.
{"formula": "Ca2PdIn3", "space_group": "Pmm2", "property": "electric field gradients and quadrupole couplings", "method": {"name": "r²SCAN", "program": "our DFT code", "known_error": "In our tests on 74 crystals, 83 quadrupole couplings of various elements lay typically 10% from the measured ones, and within 25% four times in five, though small ones can be far off."}, "notes": ["The gradients are for atoms at rest. Vzz is the tensor's principal value of largest size. A coupling is the size of eQVzz/h, for the isotope's tabulated quadrupole moment Q (Stone, IAEA, INDC(NDS)-0833, 2021). A site's number counts its element's sites in the structure's order.", "Spin–orbit coupling is left out, which can move the gradients at and beside In. In our tests it moved some heavy elements' by next to nothing, and Bi's in Bi₂Se₃ by over half.", "The gradient at Pd is what is left of large parts that cancel. In our repeats of gradients over 0.3 × 10²¹ V/m² that passed our other checks, our DFT code's and VASP's sizes differed by over a quarter at 3 of 36 sites of Pd and 12 of 55 of Pt."], "caution": "Some of these results are doubtful; see the notes after them.", "structure": {"cell": {"a": 3.715, "b": 4.774, "c": 8.521}, "sites": [["Ca", "1a", 0, 0, 0], ["Ca", "1b", 0, 0.5, 0.4549], ["Pd", "1c", 0.5, 0, 0.3051], ["In", "1c", 0.5, 0, 0.6249], ["In", "1d", 0.5, 0.5, 0.1501], ["In", "1d", 0.5, 0.5, 0.8093]], "relaxed_in": "r²SCAN", "starting_structure": "a calculated one from the Alexandria database"}, "values": {"sites": {"Ca1": {"Vzz_1e21_V_per_m2": 0.67, "asymmetry": 0.32, "isotope": "43Ca", "quadrupole_coupling_size_MHz": 0.659, "highest_NQR_line_MHz": 0.14}, "Ca2": {"Vzz_1e21_V_per_m2": 0.91, "asymmetry": 0.5, "isotope": "43Ca", "quadrupole_coupling_size_MHz": 0.893, "highest_NQR_line_MHz": 0.187}, "Pd": {"Vzz_1e21_V_per_m2": 6.63, "asymmetry": 0.7, "isotope": "105Pd", "quadrupole_coupling_size_MHz": 106, "highest_NQR_line_MHz": 29.4}, "In1": {"Vzz_1e21_V_per_m2": 18.6, "asymmetry": 0.27, "Vzz_axis": "along a", "isotope": "115In", "quadrupole_coupling_size_MHz": 347, "highest_NQR_line_MHz": 57.4}, "In2": {"Vzz_1e21_V_per_m2": 16.2, "asymmetry": 0.57, "Vzz_axis": "along a", "isotope": "115In", "quadrupole_coupling_size_MHz": 303, "highest_NQR_line_MHz": 49.2}, "In3": {"Vzz_1e21_V_per_m2": 16.4, "asymmetry": 0.18, "Vzz_axis": "along a", "isotope": "115In", "quadrupole_coupling_size_MHz": 307, "highest_NQR_line_MHz": 51.0}}}, "ground_state": {"method": "r²SCAN", "program": "our DFT code", "energy_above_hull_meV_per_atom": 74, "magnetic_order": "none"}, "notes_on_the_results": {"notes": ["By Löwdin's projections, In1's p orbital along the axis of Vzz holds 0.63 electrons, and the two across it 0.84 each on average; In2's p orbital along the axis of Vzz holds 0.67 electrons, and the two across it 0.85 each on average; In3's p orbital along the axis of Vzz holds 0.65 electrons, and the two across it 0.80 each on average. These counts move charge from anions to cations, so they compare only between sites with like neighbours, and to about 0.03 electron. In our tests such counts followed large changes of a gradient, but not always those of about 10%.", "At Ca1, Ca2 and Pd, a coarser mesh of k-points may change the gradient by up to a quarter, or by 0.04 × 10²¹ V/m² where it is small."]}, "run_times": {"this_property": ["Our DFT code, r²SCAN single point with electric field gradients (6 atoms, 2,652 k-points): 28 s on 16 vCPUs (AMD EPYC).", "Our DFT code, r²SCAN single point with electric field gradients (6 atoms, 1,232 k-points): 42 s on 4 vCPUs (AMD EPYC).", "Our DFT code, r²SCAN single point (6 atoms, 594 k-points): 26 s on 4 vCPUs (AMD EPYC).", "Together these used 12 vCPU-minutes."]}}